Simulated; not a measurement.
{"formula": "LaHPo", "space_group": "P-6m2", "property": "point defect", "of": {"defect": "interstitial Cu"}, "method": {"name": "r²SCAN supercell at one k-point, searched from several starting structures in PBEsol, corrected for its size, and set against HSE06's band edges", "program": "VASP 6.6.1, with our DFT code for the band edges and the permittivity, and pydefect 0.10.1 for the correction", "known_error": "This sort of defect wasn't checked systematically, but donors' levels deeper than 0.1 eV were 0.4 eV from measured ones on average, and anion vacancies' 0.6 eV; formation energies were 0.5 eV off for Schottky and Frenkel pairs, nearly all in halides, and a like calculation of neutral oxygen vacancies was 0.8 eV off."}, "notes": ["Charges from +3 to −1 were calculated, in a supercell of 48 atoms whose images lie 11.4 Å apart. There, at one mean-value k-point, away from Γ, VASP relaxed twelve defect structures with PBEsol, and then, with r²SCAN, the best at each charge that the defect held. A relaxation stops, often at its first step in the second functional, once it is predicted to gain under 4 meV more in the first or 8 meV in the second, and that gain is counted. One that runs out of steps may have up to 50 meV left. The size correction (after Kumagai and Oba) uses a static permittivity of 14.4 to 16.9 by axis.", "The remaining notes are on the crystal's structure and ground state.", "Nearly all the compounds of Po from which the hull is built are copies of like elements' compounds, so a missing competing phase is likelier than usual.", "Without spin–orbit coupling, the gap in r²SCAN of a compound of Pb, Bi or Po can be far wider than the real one, as it is in PbTe and Bi₂Te₃.", "With spin–orbit coupling a gap in r²SCAN is usually too narrow, so it needn't be nearer the real one than the gap without."], "caution": "Some of these results are doubtful; see the notes after them.", "values": {"host_band_gap_eV": 2.23, "stable_charges": [2, 1, 0], "transition_levels": [{"charges": "+2/+1", "above_valence_band_eV": 0.18, "below_conduction_band_eV": 2.05}, {"charges": "+1/0", "above_valence_band_eV": 2.22, "below_conduction_band_eV": 0.02, "kind": "shallow donor"}], "formation_energy_with_fermi_level_at_valence_band_top_eV": {"+2": -0.79, "+1": -0.6, "0": 1.61}, "formation_energy_with_fermi_level_in_mid_gap_eV": 0.51, "growth_for_these_energies": {"favours_the_defect": "most", "chemical_potentials_from_elements_at_0_K_eV": {"Cu": 0.0}, "in_equilibrium_with": ["elemental Cu"]}, "unpaired_electrons": {"+2": 1, "+1": 0}, "capture_of_a_carrier": {"charge_before": 2, "captures": "electron", "zero_phonon_line_eV": 2.05, "relaxation_energy_eV": 0.23, "mean_phonon_energy_meV": 96, "huang_rhys_factor": null, "classical_barrier_to_nonradiative_capture_eV": 3.63, "emission_peak_if_radiative_eV": 1.82, "emission_width_at_300_K_eV": 0.36}}, "structure": {"cell": {"a": 4.294, "c": 4.568}, "sites": [["La", "1a", 0, 0, 0], ["H", "1c", "1/3", "2/3", 0], ["Po", "1f", "2/3", "1/3", 0.5]], "relaxed_in": "r²SCAN", "starting_structure": "a guess, made by putting other elements into another crystal's structure, with its cell estimated from like compounds, by learned potentials and a fit to DFT's volumes"}, "ground_state": {"method": "r²SCAN", "program": "our DFT code", "energy_above_hull_meV_per_atom": 0, "magnetic_order": "none"}, "notes_on_the_results": {"notes": ["Aligned by the mean electrostatic potential, HSE06's valence-band top lies 0.19 eV below r²SCAN's, and its conduction-band bottom 0.09 eV above r²SCAN's, whose gap is 1.95 eV with the supercell's settings. These values leave out spin–orbit coupling, which narrows the ground state's gap by 0.59 eV. Unless it is said below, a deep level stays put while those edges move, so its depth changes by that edge's shift.", "The level (+1/0) is shallow: no deeper state of its electron was found by a search that began in PBEsol, and a hydrogen-like model with a calculated band mass of 0.3 free-electron masses binds it by roughly 0.018 eV.", "At a charge of +1, it has 2 H at 1.83 to 1.90 Å and 3 Po at 2.63 Å. At a charge of +2, with one unpaired electron and 38% of the atoms' spin on one Cu, it has 2 H at 1.67 Å.", "At a charge of +2 the defect can capture an electron from the conduction-band bottom, which frees 2.05 eV. The atoms then move, by 2.2 amu^½ Å in mass-weighted distance, and give 0.23 eV to phonons, so the emission peaks at 1.82 eV. Of that relaxation, 0.07 eV is the correction for the cell's size, mostly for the ions' polarisation beyond it. The motion and its forces are only those within the cell. By the forces that set off that motion, the phonons' mean energy is 96 meV, and so the Huang–Rhys factor is 2.4. That makes the band 0.35 eV wide at half its height in the cold, and 0.36 eV at 300 K. The two states' parabolas cross 3.6 eV up, which is the classical barrier to capture without light. Any error in HSE06's gap passes into these energies. Stiff modes rule the phonons' mean energy, and far softer ones the atoms' motion, so that Huang–Rhys factor can't be trusted. In our tests in GaN, this method's emission peaks were 0.15 to 0.9 eV too low.", "Where Cu has a partly filled d or f shell, its levels are less sure, since r²SCAN misplaces such a shell. Much of the conduction-band bottom lies on La, whose 4f levels r²SCAN misplaces, so the defect's levels are less sure than usual. That near the valence-band top, and at so high a charge, (+2/+1) may not lie in the gap at all, given the error of the correction for the cell's size.", "These numbers aren't settled, and are only for information. With the Fermi level at the valence-band top, the formation energy came out at −0.32 eV at a charge of +3.", "With the Fermi level at the valence-band top, the formation energy is 6.21 eV at a charge of −1. By these runs that charge is never stable, and in a larger cell the defect may not keep it.", "With the Fermi level less than 0.60 eV above the valence-band top its energy is below zero, so it would form until it had pushed the Fermi level back.", "The level (+2/+1) lies inside r²SCAN's own valence band, and would leave the gap if it moved with that edge to HSE06's. Each charge's spin was chosen at a k-point that splits degenerate levels, and in PBEsol unless another came close there, so a higher one may be the true one. Only its likeliest places were calculated, so a lower one may have been missed. Only the nearest neighbours are listed, so longer bonds may be left out."]}, "run_times": {"this_property": ["Our DFT code, r²SCAN single point (3 atoms, 135 k-points): 2 s on 4 vCPUs (Intel Xeon).", "Our DFT code, HSE06 single point with band energies (3 atoms, 135 k-points, bands at 4 k-points): 14 s on 16 vCPUs (AMD EPYC).", "Our DFT code, r²SCAN single point with band energies (3 atoms, 7×7×7 k-mesh, bands at 4 k-points): 3 s on 4 vCPUs (AMD EPYC).", "Our DFT code, r²SCAN DFPT Γ-point phonons, permittivity and Born charges with their ground state (3 atoms, 294 k-points, 384-point k-mesh for the field's response in a reduced basis, 1,440-point k-mesh for the sum of the electric susceptibility): 73 s on 4 vCPUs (AMD EPYC).", "pydefect, finite-size charge corrections, 16 runs: 2 to 3 s each on 4 vCPUs (AMD EPYC), summing to 41 s.", "Its runs, timed or not, include those on the perfect crystal, and any on an element, but not those behind its hull of competing phases."]}}